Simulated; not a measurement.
{"film": "amorphous Ga–Zn oxide (Ga:Zn = 1:5)", "defect": "one added H", "method": "Plane-wave PAW DFT in VASP 6.6.1, with the potentials In_d, Ga_d_GW, Zn, O and H, at 450 eV, in a periodic amorphous cell of about 72 metal atoms, made self-consistent at the one k-point (¼, ¼, ¼). Each run begins with a rough one in PBEsol, which in a charged cell gives a BRMIX warning, as it starts from neutral atoms. Every run is a single point at a structure that r²SCAN relaxed in our DFT code, in a cell that a learned potential had quenched. A defect's structure is a minimum from a search about one site. It needn't be the lowest there, nor its charge the stable one. The cell has one defect for about 100 O, and a uniform background cancels any charge. Its O are matched to the perfect film's by the least movement, which also names any vacant site, and a distance from the defect is from the nearest of that site and its H. The O K edge is the absorption of X-rays by one O's 1s electron, in the dipole approximation, as the mean of three polarisations. The cell is made self-consistent, without spin, with a whole 1s electron or half of one taken from that O and from the cell, in the meta-GGA r²SCAN or LAK. With that density held, the empty levels are found at four special k-points. A line's energy is its level, plus the cost in total energy of the whole hole in the same functional, plus one constant for each method, which puts crystalline ZnO's highest peak at 537.6 eV, the median of seven published spectra, which span 1.1 eV. Lines are Gaussians, 1 eV wide at half height, and there are no vibrations or excitations of a second electron. Everything is for 528 to 548 eV. The edge is where the cross-section first reaches 0.25 Mb, the mean energy is weighted by it, and a peak is a maximum that stands out by 3% of the highest. An initial-state shift is the depth of r²SCAN's 1s level with no hole, less the mean in the perfect cell. For that, the levels of the half of the atoms that lie furthest from the defect are aligned with the perfect cell's. The O is the hydroxyl's, or at a vacancy the one within 4 Å whose level the vacancy changes most, up or down. It's compared with the O at the same site of the perfect film. A film's spectrum would be the mean over all its O. The initial-state shifts aren't corrected for the charged defect's periodic images or background. In, Ga and Zn count as bonded to O within 2.65, 2.35 and 2.5 Å, and to H within 2.45, 2.2 and 2.25, and H to O within 1.3.", "film's_making": "The film is modelled by 7 cubic, periodic and stoichiometric cells of 150 atoms, with no surface and no hydrogen of their own. A learned potential cooled each from a melt, at 30 K/ps from 1,900 to 700 K, at no pressure. Most compositions were cooled more slowly, but those like this one then tend to crystallise. 1 more of this film's cells was dropped for beginning to crystallise. r²SCAN relaxed the cells to zero pressure, though a cube keeps a shear stress of about 1 GPa, and aged them: it put a vacancy (neutral, and +2) or a proton at each O, or a hydride beside each metal atom, relaxed, undid that and relaxed again, and kept any form that was over 0.04 eV lower with no O–O or metal–metal bond. A wider search can still find lower ones. A sputtered or ALD film isn't made so, and its structure may differ.", "known_errors": "At three sites in r²SCAN with a whole hole, a 3×3×3 mesh in place of the four k-points changed the cross-section by 1% on average, and moved the edge and peaks by at most 0.1 eV, though a faint peak can come or go. No larger cell was tried, and no second code has repeated a spectrum.", "lab_check": "Six measured peaks of crystalline β-Ga₂O₃, In₂O₃ and Mg(OH)₂ were compared with our nearest ones. On the scale that we had fixed beforehand, from the highest peaks of ZnO and MgO, r²SCAN's with a whole hole were 1.0 eV off on average, or 30% of the peaks' spacing, which misses our bar of 15%. That matched different peaks of MgO, so after seeing the spectra we set the scale here on ZnO alone. On it the miss is 0.5 eV (15%) with a whole hole in either functional, which is no fresh test. Half a hole does as well on the oxides, but gives no separate first peak in the hydroxide. The heights weren't checked, and we found no measured spectrum of a film like these or of a defect.", "series": "O K edges: added H atoms in amorphous Ga–Zn oxide (Ga:Zn = 1:5)", "cell": {"name": "cell 7, site 124", "atoms_with_no_defect": "Ga12 Zn60 O78", "side_Å": 12.29, "film's_density_g/cm³": 5.27}, "charge": "+1", "hydrogen_is": "a hydroxyl", "atoms_within_4_Å_of_the_defect_or_described_below,_by_their_numbers_in_this_cell,_xyz_in_Å": "H 150: 0.00 0.00 0.00; O 124: -0.09 -0.83 0.55; O 108: 0.05 1.40 -0.93; Zn 36: -0.54 0.20 2.22; Zn 31: -1.46 0.54 -1.70; Zn 59: 1.88 -1.50 -0.03; Zn 43: -1.85 -1.79 0.11; O 132: 1.68 -0.87 -1.96; O 82: -1.01 2.02 1.61; Zn 65: 1.65 1.17 -2.03; Ga 11: -0.32 2.90 0.12; Zn 40: 0.10 -2.08 -2.31; O 138: -2.97 -0.54 -0.86; O 87: 3.26 -0.50 0.77; O 144: -1.34 -0.84 -3.03; O 89: 1.01 -0.15 3.31; O 116: -1.07 -3.22 -1.05; O 81: 1.61 -3.32 -0.51; Zn 20: 2.75 0.02 2.56; O 80: -2.28 0.06 3.13; O 139: 1.35 3.71 0.17; O 121: -2.71 1.90 -2.22", "O": "atom 124", "is": "a hydroxyl's O", "neighbours_(and_how_many_O_each_metal_has)": "Zn at 2.01 Å (4 O), Zn at 2.05 Å (4 O), Zn at 2.16 Å (4 O); H at 1.002 Å", "from_the_defect_Å": 1.0, "in_the_perfect_film": "Zn at 1.94 Å (4 O), Zn at 1.95 Å (4 O), Zn at 2.00 Å (4 O), Zn at 2.16 Å (5 O)", "moved_from_there_Å": 0.42, "initial-state_shift_in_r²SCAN_eV": 0.88, "of_which_the_change_from_the_perfect_film_eV": 1.01, "absorption_in_the_perfect_film": {"cross-section_in_Mb_at_every_0.5_eV_from_528_eV": {"r²SCAN, whole hole": "0.00 0.00 0.00 0.00 0.00 0.01 0.04 0.10 0.22 0.39 0.62 0.87 1.04 1.11 1.09 0.99 0.91 0.89 0.90 0.85 0.72 0.66 0.59 0.48 0.42 0.42 0.45 0.46 0.42 0.39 0.38 0.37 0.35 0.28 0.23 0.23 0.25 0.25 0.28 0.34 0.41", "r²SCAN, half a hole": "0.00 0.00 0.00 0.00 0.01 0.04 0.09 0.16 0.26 0.39 0.57 0.74 0.91 1.05 1.10 1.09 1.10 1.11 1.15 1.08 0.98 0.91 0.78 0.62 0.55 0.58 0.61 0.58 0.54 0.51 0.50 0.48 0.38 0.29 0.28 0.29 0.28 0.29 0.34 0.41 0.44", "LAK, whole hole": "0.00 0.00 0.00 0.00 0.00 0.02 0.05 0.13 0.26 0.44 0.68 0.90 1.01 1.04 1.02 0.94 0.89 0.86 0.87 0.80 0.68 0.63 0.56 0.46 0.40 0.40 0.43 0.43 0.41 0.39 0.36 0.35 0.33 0.27 0.23 0.23 0.25 0.25 0.28 0.34 0.41"}, "peaks_in_eV_(and_Mb)": {"r²SCAN, whole hole": "534.6 (1.11), 541.3 (0.46)", "r²SCAN, half a hole": "537.0 (1.15), 541.0 (0.61)", "LAK, whole hole": "534.5 (1.04), 541.3 (0.43)"}, "edge_eV": {"r²SCAN, whole hole": 532.09, "r²SCAN, half a hole": 531.97, "LAK, whole hole": 531.97}, "mean_energy_eV": {"r²SCAN, whole hole": 538.18, "r²SCAN, half a hole": 538.45, "LAK, whole hole": 538.12}}, "absorption_with_the_defect": {"cross-section_in_Mb_at_every_0.5_eV_from_528_eV": {"r²SCAN, whole hole": "0.00 0.00 0.00 0.00 0.00 0.00 0.00 0.00 0.01 0.03 0.08 0.19 0.35 0.57 0.84 1.04 1.07 0.98 0.94 0.98 1.14 1.38 1.46 1.34 1.15 0.85 0.61 0.43 0.34 0.33 0.33 0.30 0.29 0.30 0.34 0.35 0.32 0.31 0.30 0.29 0.29", "r²SCAN, half a hole": "0.00 0.00 0.00 0.00 0.00 0.00 0.00 0.01 0.02 0.06 0.12 0.21 0.32 0.48 0.66 0.83 0.90 0.86 0.82 0.87 0.95 1.13 1.22 1.30 1.45 1.48 1.33 0.96 0.72 0.60 0.50 0.41 0.41 0.45 0.46 0.41 0.39 0.38 0.36 0.35 0.33", "LAK, whole hole": "0.00 0.00 0.00 0.00 0.00 0.00 0.00 0.00 0.01 0.03 0.07 0.18 0.34 0.57 0.85 1.03 1.03 0.93 0.92 0.97 1.12 1.38 1.47 1.33 1.13 0.84 0.61 0.43 0.33 0.32 0.32 0.30 0.28 0.29 0.32 0.35 0.32 0.31 0.30 0.29 0.29"}, "peaks_in_eV_(and_Mb)": {"r²SCAN, whole hole": "535.8 (1.08), 538.9 (1.47), 545.3 (0.36)", "r²SCAN, half a hole": "536.0 (0.90), 540.4 (1.49), 544.8 (0.47)", "LAK, whole hole": "535.7 (1.05), 538.9 (1.48), 545.5 (0.35)"}, "edge_eV": {"r²SCAN, whole hole": 533.7, "r²SCAN, half a hole": 533.72, "LAK, whole hole": 533.75}, "mean_energy_eV": {"r²SCAN, whole hole": 539.24, "r²SCAN, half a hole": 539.9, "LAK, whole hole": 539.24}}, "change_from_the_perfect_film_eV": {"edge": {"r²SCAN, whole hole": 1.61, "r²SCAN, half a hole": 1.76, "LAK, whole hole": 1.78}, "mean energy": {"r²SCAN, whole hole": 1.05, "r²SCAN, half a hole": 1.45, "LAK, whole hole": 1.12}}, "run_times": ["r²SCAN ground state, with core levels and field gradients, in VASP, 2 runs (150 to 151 atoms): 331 to 501 s each on 16 vCPUs (Intel Xeon).", "r²SCAN single point with a core hole, and its absorption at that density, in VASP, 2 runs (150 to 151 atoms): 983 to 1,661 s each on 16 vCPUs (Intel Xeon).", "r²SCAN single point with half a core hole, and its absorption at that density, in VASP, 2 runs (150 to 151 atoms): 1,397 to 1,403 s each on 16 vCPUs (AMD EPYC, Intel Xeon).", "LAK single point with a core hole, and its absorption at that density, in VASP, 2 runs (150 to 151 atoms): 1,254 to 1,257 s each on 16 vCPUs (AMD EPYC, Intel Xeon).", "LAK ground state, with core levels and field gradients, in VASP, 2 runs (150 to 151 atoms): 666 to 667 s each on 16 vCPUs (AMD EPYC)."]}